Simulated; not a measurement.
{"formula": "IrSe2F", "space_group": "R3m", "property": "refractive index and optical absorption", "method": {"name": "r²SCAN with spin–orbit coupling, by independent particles, with the shift that would give HSE06's gap without the coupling, and without excitons, local fields or phonons", "program": "dft", "known_error": "In our tests it missed 15 measured gaps of compounds of Tl, Pb or Bi by 0.4 eV on average, mostly too low, and eight refractive indices were 4% too high."}, "notes": ["Each transition is smeared by 0.1 eV, which limits how well an onset is placed.", "Local fields would lower the index and the absorption most for light polarised perpendicular to its layers. In our tests on four layered semiconductors, that index less the one within the layers was 0.2 to 0.6 too high, so a large birefringence may be half the real one, and a small one many times too small or of the wrong sign.", "The onsets share the error of HSE06's gap. We have no test on such crystals, and in our tests on nine compounds of Pd, Pt or Ir without moments, none an oxide, fluoride or chloride, HSE06 missed the measured gap by 0.3 eV on average, either way.", "The remaining notes are on the crystal's structure and ground state.", "In our tests on compounds of Rh, Ir, Pd, Pt or Au with oxygen or a halogen, the gap in r²SCAN+rVV10 was typically 30 to 50% narrower than HSE06's, which may itself be too wide.", "With spin–orbit coupling a gap in r²SCAN+rVV10 is usually too narrow, so it needn't be nearer the real one than the gap without."], "structure": {"cell": {"a": 3.783, "c": 19.683}, "sites": [["Ir", "3a", 0, 0, 0], ["Se", "3a", 0, 0, 0.2649], ["Se", "3a", 0, 0, 0.7167], ["F", "3a", 0, 0, 0.8079]], "relaxed_in": "r²SCAN+rVV10", "starting_structure": "a calculated one from the Alexandria database"}, "values": {"refractive_index_at_long_wavelengths": 2.96, "electronic_permittivity": 8.78, "refractive_index_at_589_nm": 3.54, "refractive_index_at_589_nm_by_polarisation": {"across c": 3.87, "along c": 2.76}, "birefringence_at_long_wavelengths": 0.675, "birefringence_at_589_nm": 1.103, "abbe_number": null, "onset_of_direct_absorption_at_1_per_μm_eV": 2.25, "onset_above_band_gap_eV": 0.27, "onset_of_direct_absorption_at_10_per_μm_eV": 2.44, "direct_absorption_at_589_nm_per_μm": 0, "efficiency_of_an_ideal_solar_cell_0.5_μm_thick_by_direct_absorption_percent": 15.0}, "ground_state": {"method": "r²SCAN+rVV10", "program": "dft", "energy_above_hull_meV_per_atom": 142, "magnetic_order": "none"}, "notes_on_the_results": {"notes": ["Every transition is moved up by 0.46 eV, which without the coupling would make the least direct gap 2.45 eV, as in HSE06. The coupling narrows r²SCAN's least direct gap by 0.23 eV, to 1.77 eV, which the shift makes 2.22 eV. It narrows r²SCAN's band gap by 0.28 eV, and the same change turns the 2.25 eV in HSE06 into 1.98 eV.", "Some polarisation reaches 1 per μm at 2.23 eV, and at 2.32 eV all of them do, a spread of 0.08 eV. By axis, it is first reached at 2.23 eV across c and 2.32 eV along c.", "Up to 9 eV, the mean ε₂, smoothed by 0.1 eV, has peaks of 10 at 3.2 eV, 13 at 4.2 eV and 6.1 at 7.0 eV.", "The mean index rises by 0.7814 from 656 to 486 nm, for an Abbe number of 3.3, which doesn't count, since the crystal absorbs at or near those wavelengths.", "Sunlight (AM1.5G) offers 15.1 mA/cm² above the band gap of 1.98 eV, of which a film 500 nm thick on a mirror, with no reflection at its front, absorbs 9.8 by direct transitions. With only the radiative loss of a perfect absorber with that gap, a film's efficiency would be 15.0%.", "Without the coupling, by the same functional and shift, absorption would reach 1 per μm at 2.45 eV, which is 0.20 eV above its band gap of 2.25 eV; the index at 589 nm would be 3.49; a film's efficiency would be 12.1%."]}, "run_times": {"this_property": ["r²SCAN single point, 2 runs (4 atoms): 5 s (108 k-points) and 7 s (500 k-points) on 4 vCPUs (AMD EPYC).", "r²SCAN single point with band energies, 4 runs (4 atoms, 108 k-points): from 4 s (bands at 30 k-points) to 6 s (bands at 15 k-points) on 4 vCPUs, summing to 21 s.", "HSE06 single point with band energies (4 atoms, 108 k-points, bands at 6 k-points): 14 s on 16 vCPUs (Intel Xeon).", "r²SCAN+SOC single point with band energies (4 atoms, 108 k-points, with a search for the band edges over many further k-points): 14 s on 4 vCPUs (Intel Xeon).", "r²SCAN+SOC single point with independent-particle optics (4 atoms, 256 k-points, 32,000-point k-mesh for the optics, 100 bands): 7.8 min on 16 vCPUs (Intel Xeon).", "r²SCAN single point with independent-particle optics (4 atoms, 256 k-points, 32,000-point k-mesh for the optics, 50 bands): 83 s on 16 vCPUs (Intel Xeon).", "r²SCAN single point with independent-particle optics (4 atoms, 242 k-points, 121-point k-mesh for the optics, 50 bands, k·p interpolation between the k-points): 37 s on 4 vCPUs (Intel Xeon).", "Together these used 2.6 vCPU-hours."]}}